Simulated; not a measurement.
{"material": "amorphous SiO₂/largely crystalline HfO₂ with an oxide layer of Tb", "family": "dipole layers between amorphous silica and largely crystalline hafnia", "design": {"dopant": "Tb", "codopant": null, "share": 50}, "added_cations_1e14_per_cm2": {"Tb": 7.26}, "method": "Learned potentials made this structure. NEP89 quenched the two films, and PET-MAD relaxed them, and then, with every mass set to 25 u, melted the middle of the stack at 5000 K, held it at 3200 K for 4.5 ps, cooled it to 1400 K in 9 ps and then to 100 K, and relaxed it. r²SCAN in our DFT code at 500 eV (PAW, Γ point, dipole correction) then relaxed it for up to 12 steps, towards 0.12 eV/Å. Atoms tagged 0 stayed where the potentials put them, and those tagged 2 moved as one body. The undoped stacks' and crystalline oxides' values were calculated beforehand in our DFT code, with the same PAW files. A threshold shift is the vacuum step of a blank, which is the same stack with a layer of HfO₂, less this stack's. The learned potential is poor for open 4f shells, so it melted Y in place of Tb, and only the DFT relaxation tells the two apart. There Tb is trivalent, with its 4f electrons held in the core, so their levels are left out of the gap.", "check_against_measurements": "This method missed its check: for six elements, differences between mean shifts were 0.32 V off, where 0.25 was allowed and predicting no change gives 0.44. That supports a large change's direction, and not its size. The other quantities are unchecked. No measured shift was compared for Tb.", "limits": "There is no silicon channel, gate metal or fixed charge, and the layer was put at the interface by hand. The potentials have no explicit long-range electrostatics. PET-MAD's energies favour large dipoles more than r²SCAN's do, so it probably exaggerates differences between layers. The slab's free faces can set its gap. The melt's height is fixed by an assumed volume for each oxide, which the added thickness mostly repeats.", "note": "This is one small glass. Its step scatters from glass to glass by 0.6 to 1.2 V, depending on the layer, so only the mean of many is a prediction. A state's shares are as our DFT code divides it among the atoms, and another division would give other shares.", "caution": "Some of these results are doubtful; see the notes after them.", "zero_of_the_shifts": "The blank only adds HfO₂ to HfO₂, which should shift nothing, yet its vacuum step lies 0.26 ± 0.05 V from that of the stack with no layer, for an unknown cause. So the zero of these shifts is unsure by about that much, and those from the blank were mostly more negative than the measured ones.", "threshold_shift_of_all_cells_V": {"mean": -0.387, "standard_error": 0.08, "cells": 128, "mean_from_the_stack_with_no_layer": -0.123}, "r2SCAN": {"vacuum_step_hafnia_less_silica_eV": -0.72, "slab_gap_eV": 4.316, "highest_filled_state_shares": {"Si": 0.0, "O": 0.96, "Hf": 0.04, "Tb": 0.0}, "lowest_empty_state_shares": {"Si": 0.17, "O": 0.67, "Hf": 0.06, "Tb": 0.1}, "threshold_shift_V": -1.212, "largest_force_left_eV_per_angstrom": 0.417, "dopants": {"Tb": {"effective_coordination_number": 5.01, "oxygen_bond_angstrom": 2.261, "share_of_its_oxygens_on_Si": 0.34, "share_of_its_oxygens_on_Hf": 0.69}}, "Si_O_Si_bridges": 42, "oxygens_on_one_Si": 12, "O_O_bonds": 0}, "structure_from_the_learned_potentials": {"cell_angstrom": [10.5, 10.5, 29.0], "elements": "Si O O O O Si Si O O O Si O Si O O Si Si O Si Si O O O O O O O Si O O Si O O O O O O O Si O Si Si O O Si O Si O O O O Si O O O O Si O O O Si O O Si O O Si O O Si Si Si O Hf Hf O O O O O O O O Hf O Hf O O O O O Hf O Hf O Hf O O O O O Hf Hf O O Hf Hf O O O O O Hf Hf O O O O Hf Hf O O O O Hf Hf O O O O Hf Hf O O Hf Hf O Hf Hf O O O Hf O Tb O O O O Tb Tb O O O Tb O O Tb Tb O Tb Tb O O", "tags": "00000101101101110010101010110010110000110110010101101101111000011010010022122212111111222121212112212111221211122211112212211211122222211221221111111111111111111111", "positions_angstrom": [[2.89, 8.423, 5.703], [7.888, 6.806, 6.051], [8.286, 2.009, 7.03], [9.665, 8.575, 5.555], [4.387, 8.602, 5.128], [7.851, 2.302, 14.772], [6.776, 9.222, 8.585], [4.073, 3.138, 9.872], [0.95, 6.067, 12.716], [8.072, 8.752, 7.721], [0.034, 8.377, 16.357], [9.83, 3.666, 9.64], [1.938, 3.24, 6.77], [7.341, 0.177, 9.087], [8.933, 5.476, 13.082], [9.05, 5.078, 9.802], [1.843, 8.073, 8.244], [3.144, 2.26, 6.291], [9.934, 6.546, 12.276], [1.388, 6.0, 6.245], [6.398, 2.155, 10.424], [4.971, 0.527, 5.538], [1.852, 9.404, 12.207], [1.742, 9.541, 5.346], [7.817, 4.672, 10.85], [8.966, 5.626, 8.24], [9.838, 6.213, 10.661], [7.665, 4.61, 12.496], [0.643, 9.047, 7.703], [0.4, 2.81, 6.466], [10.28, 2.143, 9.919], [2.182, 4.626, 6.007], [4.313, 9.398, 11.15], [6.37, 2.567, 15.479], [7.006, 9.18, 5.293], [5.868, 2.868, 5.982], [1.496, 6.551, 7.777], [10.315, 5.756, 5.948], [2.861, 8.634, 11.253], [6.348, 8.398, 9.884], [8.16, 8.385, 6.126], [7.484, 0.942, 10.495], [9.067, 1.391, 10.8], [10.125, 0.452, 6.075], [8.85, 5.644, 6.616], [0.562, 1.502, 13.674], [0.329, 9.528, 6.165], [2.185, 8.309, 9.789], [4.987, 1.571, 8.042], [8.11, 0.707, 14.676], [3.254, 7.109, 11.826], [9.874, 1.693, 7.047], [1.33, 2.286, 10.493], [6.882, 10.415, 11.59], [2.157, 7.042, 5.268], [6.225, 8.165, 12.552], [5.925, 9.09, 11.329], [2.342, 4.706, 10.887], [8.966, 7.988, 16.392], [5.635, 9.435, 7.458], [4.702, 1.822, 6.449], [6.578, 3.609, 8.344], [3.113, 8.473, 7.32], [2.429, 5.723, 12.159], [0.65, 9.456, 15.358], [1.97, 3.516, 8.355], [2.442, 3.396, 9.91], [10.328, 1.296, 8.532], [8.047, 4.34, 6.152], [5.484, 2.65, 9.175], [7.188, 3.207, 6.874], [5.518, 9.542, 5.844], [3.47, 1.99, 22.044], [10.47, 0.519, 23.438], [1.717, 7.214, 18.493], [6.966, 1.989, 22.049], [5.215, 4.476, 23.814], [5.221, 6.918, 23.865], [2.081, 1.28, 16.55], [5.222, 9.726, 23.811], [5.075, 0.506, 19.288], [3.457, 2.29, 14.182], [8.837, 8.608, 20.076], [3.582, 9.732, 19.745], [3.08, 6.01, 17.554], [10.417, 4.752, 19.811], [10.467, 4.517, 21.857], [10.464, 7.24, 22.052], [10.475, 9.768, 21.853], [8.804, 3.322, 20.202], [1.723, 9.723, 23.808], [2.695, 5.892, 15.527], [3.467, 4.518, 21.859], [3.565, 4.5, 19.675], [10.468, 1.992, 22.051], [6.886, 4.661, 19.667], [1.948, 0.544, 19.606], [3.468, 7.238, 22.055], [8.716, 4.477, 23.813], [8.602, 5.856, 20.03], [6.972, 7.236, 22.046], [1.599, 2.111, 18.402], [8.566, 7.282, 18.509], [0.964, 7.009, 16.253], [1.722, 1.665, 23.861], [3.471, 0.519, 23.436], [1.699, 2.376, 14.897], [8.714, 6.921, 23.872], [7.356, 5.847, 17.809], [7.329, 0.636, 17.849], [1.817, 5.778, 19.878], [3.474, 9.763, 21.854], [6.968, 5.77, 23.441], [8.716, 3.107, 22.34], [5.213, 3.4, 20.276], [3.279, 7.715, 14.97], [3.425, 3.096, 18.191], [1.606, 3.289, 20.157], [6.967, 0.521, 23.44], [8.718, 8.356, 22.337], [5.23, 8.647, 20.262], [1.716, 4.473, 23.813], [8.722, 9.73, 23.805], [6.917, 8.524, 18.182], [8.681, 2.022, 18.597], [1.718, 8.354, 22.337], [10.37, 0.932, 18.244], [8.635, 0.598, 20.04], [4.675, 5.299, 15.594], [5.216, 1.67, 23.867], [5.217, 3.109, 22.339], [5.221, 8.355, 22.338], [1.712, 6.915, 23.867], [6.969, 9.766, 21.856], [10.463, 5.769, 23.443], [6.854, 9.947, 19.636], [10.343, 6.154, 18.264], [1.719, 3.107, 22.337], [3.465, 5.768, 23.444], [3.217, 8.703, 17.98], [8.716, 1.669, 23.866], [6.969, 4.514, 21.858], [10.475, 10.01, 19.715], [7.043, 3.227, 18.276], [3.111, 9.708, 15.978], [5.005, 0.092, 16.28], [5.148, 5.732, 19.336], [6.026, 7.872, 15.573], [10.397, 3.506, 18.101], [5.069, 3.647, 14.096], [5.382, 1.92, 17.511], [7.63, 3.118, 13.272], [8.96, 3.116, 15.647], [3.256, 5.185, 13.465], [0.056, 9.966, 13.244], [1.303, 4.314, 15.502], [0.249, 8.757, 17.997], [9.882, 4.881, 16.344], [7.048, 9.699, 16.031], [1.678, 8.535, 20.167], [5.375, 6.783, 17.336], [5.127, 6.982, 13.822], [9.67, 8.044, 12.697], [6.219, 5.184, 12.941]]}, "structure_after_r2SCAN": {"cell_angstrom": [10.5, 10.5, 29.0], "elements": "Si O O O O Si Si O O O Si O Si O O Si Si O Si Si O O O O O O O Si O O Si O O O O O O O Si O Si Si O O Si O Si O O O O Si O O O O Si O O O Si O O Si O O Si O O Si Si Si O Hf Hf O O O O O O O O Hf O Hf O O O O O Hf O Hf O Hf O O O O O Hf Hf O O Hf Hf O O O O O Hf Hf O O O O Hf Hf O O O O Hf Hf O O O O Hf Hf O O Hf Hf O Hf Hf O O O Hf O Tb O O O O Tb Tb O O O Tb O O Tb Tb O Tb Tb O O", "tags": "00000101101101110010101010110010110000110110010101101101111000011010010022122212111111222121212112212111221211122211112212211211122222211221221111111111111111111111", "positions_angstrom": [[2.89, 8.423, 5.703], [7.888, 6.806, 6.051], [8.286, 2.009, 7.03], [9.665, 8.575, 5.555], [4.387, 8.602, 5.128], [7.892, 1.704, 14.308], [6.776, 9.222, 8.585], [4.086, 3.156, 9.879], [1.08, 6.032, 12.647], [8.072, 8.752, 7.721], [-0.042, 7.663, 15.766], [9.98, 3.615, 9.507], [1.938, 3.24, 6.77], [7.324, 0.195, 9.057], [9.174, 5.044, 12.976], [9.188, 4.993, 9.713], [1.843, 8.073, 8.244], [3.144, 2.26, 6.291], [10.017, 6.303, 12.213], [1.388, 6.0, 6.245], [6.386, 2.179, 10.42], [4.971, 0.527, 5.538], [1.908, 9.174, 12.378], [1.742, 9.541, 5.346], [7.974, 4.507, 10.698], [8.966, 5.626, 8.24], [9.993, 6.07, 10.598], [7.88, 4.249, 12.305], [0.643, 9.047, 7.703], [0.4, 2.81, 6.466], [10.336, 2.104, 9.918], [2.182, 4.626, 6.007], [4.268, 9.423, 11.085], [6.318, 1.748, 14.77], [7.006, 9.18, 5.293], [5.868, 2.868, 5.982], [1.496, 6.551, 7.777], [10.315, 5.756, 5.948], [2.861, 8.589, 11.25], [6.368, 8.43, 9.928], [8.16, 8.385, 6.126], [7.486, 0.972, 10.452], [9.063, 1.398, 10.735], [10.125, 0.452, 6.075], [8.85, 5.644, 6.616], [0.397, 1.26, 13.12], [0.329, 9.528, 6.165], [2.115, 8.364, 9.798], [4.987, 1.571, 8.042], [8.318, 0.157, 14.048], [3.346, 7.022, 11.599], [9.874, 1.693, 7.047], [1.392, 2.221, 10.48], [6.841, 10.479, 11.55], [2.157, 7.042, 5.268], [6.091, 8.382, 12.697], [5.87, 9.17, 11.342], [2.204, 4.769, 10.607], [9.054, 6.865, 15.674], [5.635, 9.435, 7.458], [4.702, 1.822, 6.449], [6.578, 3.609, 8.344], [3.113, 8.473, 7.32], [2.478, 5.66, 11.913], [0.415, 8.916, 14.908], [1.97, 3.516, 8.355], [2.448, 3.356, 9.87], [10.328, 1.296, 8.532], [8.047, 4.34, 6.152], [5.479, 2.66, 9.161], [7.188, 3.207, 6.874], [5.518, 9.542, 5.844], [3.411, 1.295, 21.301], [10.41, -0.175, 22.694], [1.651, 6.581, 17.899], [6.906, 1.295, 21.306], [5.156, 3.782, 23.071], [5.162, 6.224, 23.122], [2.049, 0.75, 15.767], [5.162, 9.032, 23.067], [5.032, -0.123, 18.605], [3.414, 1.99, 13.34], [8.75, 7.967, 19.417], [3.522, 9.12, 19.028], [3.091, 5.358, 17.09], [10.374, 4.067, 19.094], [10.408, 3.823, 21.114], [10.405, 6.546, 21.309], [10.416, 9.074, 21.11], [8.761, 2.639, 19.417], [1.663, 9.029, 23.065], [2.799, 5.283, 15.057], [3.408, 3.824, 21.115], [3.501, 3.883, 18.952], [10.409, 1.298, 21.308], [6.828, 4.013, 18.965], [1.881, -0.102, 18.847], [3.409, 6.544, 21.311], [8.657, 3.782, 23.07], [8.593, 5.195, 19.358], [6.913, 6.542, 21.303], [1.526, 1.496, 17.67], [8.544, 6.62, 17.871], [1.138, 6.52, 15.716], [1.663, 0.971, 23.117], [3.412, -0.175, 22.692], [1.735, 1.967, 14.215], [8.655, 6.227, 23.129], [7.217, 5.271, 17.25], [7.243, 0.055, 17.063], [1.728, 5.129, 19.258], [3.415, 9.069, 21.11], [6.909, 5.076, 22.698], [8.657, 2.412, 21.596], [5.132, 2.701, 19.508], [3.444, 7.088, 14.554], [3.33, 2.506, 17.435], [1.564, 2.61, 19.435], [6.908, -0.173, 22.697], [8.658, 7.662, 21.594], [5.171, 7.961, 19.458], [1.656, 3.779, 23.07], [8.663, 9.035, 23.062], [6.995, 7.984, 17.448], [8.63, 1.457, 17.708], [1.658, 7.66, 21.594], [10.323, 0.307, 17.484], [8.575, -0.023, 19.227], [4.695, 4.592, 15.134], [5.157, 0.976, 23.124], [5.158, 2.415, 21.596], [5.162, 7.66, 21.595], [1.653, 6.221, 23.123], [6.909, 9.072, 21.113], [10.404, 5.075, 22.699], [6.834, 9.348, 18.908], [10.324, 5.482, 17.577], [1.66, 2.413, 21.594], [3.406, 5.074, 22.701], [3.123, 8.091, 17.29], [8.657, 0.975, 23.123], [6.91, 3.82, 21.115], [10.37, 9.424, 19.0], [6.945, 2.623, 17.539], [2.901, 9.105, 15.234], [4.832, -0.56, 15.617], [5.104, 5.106, 18.803], [6.16, 7.156, 15.115], [10.431, 2.903, 17.361], [5.156, 3.143, 13.532], [5.264, 1.324, 16.894], [7.872, 2.724, 12.938], [8.807, 2.419, 15.444], [3.406, 4.866, 12.958], [-0.278, 9.744, 13.002], [1.289, 3.853, 14.832], [0.004, 8.059, 17.397], [9.814, 4.412, 15.625], [6.827, 9.174, 15.236], [1.629, 7.906, 19.468], [5.288, 6.392, 16.95], [5.246, 6.531, 13.374], [9.46, 7.718, 12.59], [6.433, 4.808, 12.684]]}, "notes_on_the_results": {"known_limit": "Where our DFT code holds a lanthanide's 4f shell in the core, it uses pslibrary's PAW files with an added f projector. That projector was set by agreement with VASP, so a repeat in VASP isn't wholly independent. "}, "run_times": ["melt and quench of 2 cells with the learned potential PET-MAD, 64 runs (164 atoms): 2,140 to 5,360 s each on 4 vCPUs (AMD EPYC, Intel Xeon).", "r²SCAN relaxation in our DFT code, 128 runs (164 atoms): 125 to 1,209 s each on 16 vCPUs (AMD EPYC, Intel Xeon).", "HSE06 single point in our DFT code, 4 runs (164 atoms): 485 to 1,834 s each on 16 vCPUs (AMD EPYC, Intel Xeon)."]}